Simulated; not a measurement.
{"series": "The hop of an interstitial Ge in crystals with a gap, at the charge +2", "what_changes": "the host", "about": "These values are gathered from the members' own records, and the series may have further members that aren't given here. A pair of members is compared in the methods that have both. The methods disagree on it if two put it in opposite orders, each by more than any stated margin, and it's otherwise too close to tell if one is within that margin. Signs are counted likewise. A percentage is null where the mean size is within the margin. Agreement between methods doesn't show that they're right.", "quantities": [{"quantity": "the migration volume, in Å³", "methods_and_checks": ["Plane-wave PAW DFT, from supercells' stresses, with each method on its own lattice. This kind missed its check against measurements. The main methods missed five measured migration volumes, all small, by 93% of their mean size on average. Only one was in a host with a gap, germanium, where r²SCAN has the right sign but over twice the size. No saddle's anisotropy was checked. A migration volume can depend on the supercell's size, mostly in oxides and Ge. In r²SCAN a larger supercell changed 13 of 77 migration volumes by over 10% and 0.5 Å³, with a median of 19% among those. Ten of them were among the 32 in oxides, and two among the five in Ge."], "members": [{"member": "4H-SiC", "note": "The atom that moves most is Si. In its lowest form the added Ge has taken a site of Si, and the atom between the sites is the Si that it ousted.", "r²SCAN": 1.8, "HSE06": 1.6, "DD-r²SCAN": 1.7}, {"member": "In0.5Ga0.5As ordered in (001) planes", "r²SCAN": 3.1, "HSE06": 3.0}, {"member": "bixbyite In2O3"}, {"member": "crystalline InGaZnO4 with Ga and Zn ordered"}, {"member": "cuprite Cu2O", "note": "The atom that moves most is Cu. In its lowest form the added Ge has taken a site of Cu, and the lattice nearby has made room for the Cu that it ousted."}, {"member": "diamond", "note": "The atom that moves most is C. In its lowest form the added Ge has taken a site of C, and the lattice nearby has made room for the C that it ousted.", "r²SCAN": -0.6, "HSE06": -0.7, "PBEsol": -0.5}, {"member": "fluorite-type CaF2", "note": "In its lowest form the added Ge has taken a site of Ca, and the atom between the sites is the Ca that it ousted.", "r²SCAN": 17.0, "HSE06": 18.2, "PBEsol": 16.9}, {"member": "orthorhombic Si2N2O"}, {"member": "rock-salt MgO"}, {"member": "wurtzite GaN", "r²SCAN": 0.5, "HSE06": 0.5, "PBEsol": 0.5}, {"member": "zinc-blende AlAs", "r²SCAN": 7.4, "HSE06": 7.6, "PBEsol": 7.1}, {"member": "zinc-blende BN", "note": "The atom that moves most is B. In its lowest form the added Ge has taken a site of B, and the lattice nearby has made room for the B that it ousted.", "r²SCAN": 0.2, "HSE06": 0.1, "PBEsol": 0.2}, {"member": "zinc-blende CdTe", "HSE06": 2.8}, {"member": "zinc-blende GaAs", "r²SCAN": 9.3, "HSE06": 9.1, "PBEsol": 7.4}, {"member": "zinc-blende GaP", "r²SCAN": 3.8, "HSE06": 3.0, "PBEsol": 1.9}, {"member": "zinc-blende InP", "PBEsol": 2.9}, {"member": "zinc-blende ZnSe", "r²SCAN": 6.4, "HSE06": 7.0, "PBEsol": 4.8}, {"member": "zinc-blende ZnTe", "r²SCAN": 9.8, "HSE06": 11.2, "PBEsol": 8.1}, {"member": "α-quartz"}, {"member": "β-Ga2O3"}]}]}